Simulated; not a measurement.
{"formula": "PdPS", "space_group": "Pbcn", "property": "Bader charges", "method": {"name": "r²SCAN+rVV10, with Bader's analysis of the density", "program": "our DFT code", "known_error": "In our tests on over 100 crystals, our DFT code's and VASP's mean charges of an element differed by 0.01 e in the median, and by about 0.3 e at most, in perchlorates, where our DFT code's match a calculation with all the electrons."}, "notes": ["A Bader charge is not an oxidation state: in a salt it's usually smaller, and in an alloy it also counts how the atoms share the space.", "Our own script averages the atoms' charges, and gives any maximum of the density on a bond between two like atoms of a non-metal or metalloid to those atoms."], "caution": "The crystal's structure or ground state is in some doubt; see the notes after the results.", "structure": {"cell": {"a": 13.397, "b": 5.686, "c": 5.705}, "sites": [["Pd", "8d", 0.1128, 0.2468, 0.1588], ["P", "8d", 0.0815, 0.1305, 0.7811], ["S", "8d", 0.1525, 0.364, 0.5455]], "relaxed_in": "r²SCAN+rVV10", "starting_structure": "a calculated one from the Materials Project"}, "values": {"mean_charges_e": {"Pd": 0.18, "P": 0.39, "S": -0.57}, "mean_basin_volumes_Å3": {"Pd": 18.1, "P": 14.9, "S": 21.4}}, "ground_state": {"method": "r²SCAN+rVV10", "program": "our DFT code", "energy_above_hull_meV_per_atom": 0, "magnetic_order": "none"}, "notes_on_the_results": {"notes": ["The remaining notes are on the crystal's structure and ground state.", "Learned potentials relaxed some other structures of this formula and put them higher, and DFT didn't calculate them, so one may still be lower.", "At its size, the gap in r²SCAN+rVV10 is typically 20 to 40% too narrow, by our tests, and can be under half the real one."]}, "run_times": {"this_property": ["Our DFT code, r²SCAN+rVV10 single point with Bader charges (24 atoms, 100 k-points): 19 s on 16 vCPUs (AMD EPYC)."]}}